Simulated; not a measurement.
{"subject": "A step of wet etching: the Ge–Ge bond of Ge(OH)F₂–GeH₃, attacked in water by H₂O₂, as an oxidant, with 3 further water molecules", "context": "The cluster is a free molecule that stands for one site of germanium, with no lattice to hold it. The etchant is met in peroxide baths. Clusters and etchants are crossed systematically, so this needn't be a workable etch, and one step's rate isn't a film's etch rate.", "cluster_smiles": "[OH][Ge:1]([F])([F])[GeH3:2]", "etchant_smiles": "[OH:3][OH:4]", "numbered_atoms": "1 is the centre, 2 leaves it, and 3 or an atom like it attacks, and parts from 4. Protons on N, O, S and halogens are free to move, so the names are of the starting forms.", "total_charge": 0, "method": {"search": "A learned potential (OrbMol-v2), with a correction for the solvent that we fitted to DFT, searched at random for the complexes, intermediates and saddles, with protons passing directly or by way of the other molecules. It kept only paths on which the named etchant breaks the named bond, though a water may bind the centre too, and which leave the cluster's other bonds whole. So an attack by another of the molecules, on another bond or on a capping group may be faster. Most of that search ran on a quicker network that we taught to copy the potential, which then refined the lowest. A further search sought only a 1,2-shift, in which the oxidant's O binds one end of the bond, and the other end moves on to it as the oxidant splits. All structures are closed shells, so no path by way of radicals, or of the solid's own electrons and holes, was searched.", "structures_and_vibrations": "B3LYP-D4 in PySCF, in a C-PCM continuum of water with SMD's radii (but at least 2 Å for metals), then converged the lowest candidates, followed each saddle downhill to both its ends by relaxations in short steps, and gave the vibrations, by differences of its forces. Its basis is def2-SVP on H to F, and def2-TZVP on heavier atoms without the main groups' f functions, with diffuse functions on N, chalcogens and halogens. Every structure, vibration and energy here is from DFT or beyond. ", "energies": "Final energies are single points by PySCF, in the def2-TZVPD basis with density fitting, in SMD's continuum of water at 25 °C, with SMD18's radii for Br and I and at least 2 Å for each metal. Elements past Kr have def2's scalar-relativistic core potentials, and there is no other relativity, no spin–orbit coupling and no counterpoise correction. The second continuum is C-PCM, with 1.2 times the van der Waals radii (1.32 Å for H, and at least 2.4 Å for metals) and no surface tensions. The values in a vacuum are on the same structures. There most ions with two or more negative charges don't bind their last electrons, which only the basis holds in. CCSD(T) is a composite estimate of its basis limit in a vacuum, with ωB97M-V's solvation energy added: Hartree–Fock in quadruple zeta, MP2's correlation extrapolated from triple and quadruple zeta (both by PySCF), and Psi4's DLPNO-CCSD(T) less its local MP2 in triple zeta, with its normal cut-offs, but for a tight one on pairs and looser ones on triples. The bases are jun-cc-pV(n+d)Z for H, B to F and Al to Cl, cc-pwCVnZ for the d block, and aug-cc-pwCVnZ less its highest diffuse shell for the heavier p block, with core potentials from Cu on. The d block's outer cores and the heavier p block's d shells are correlated, and other cores are frozen. On 14 small reactions of ours, the local approximation was 0.014 eV (0.6% of their mean size) from canonical CCSD(T) on average, and at most 0.04 eV (3%), and bound every complex a little too weakly.", "charges_and_bond_orders": "Charges, Wiberg's bond orders (both in intrinsic atomic orbitals) and frontier levels are ωB97M-V's in SMD. Atoms are numbered by their lines in that point's own structure, and angles are in degrees.", "free_energies": "A free energy adds to each method's energy the zero-point and thermal terms of a rigid rotor and harmonic oscillator, with Grimme's free-rotor entropy for soft modes, at 1 mol/L. Each state is the lowest arrangement that was found for it, with no symmetry number or entropy of conformers, so values are for one bond. Changes of conformer and of hydrogen bonds, the moves of protons away from an intermediate's centre or within the reactants' and products' complexes, and a metal's uptake of water are all taken to be fast.", "barriers_and_rates": "The barrier is the largest rise in free energy along the path, from the separate reactants, their complex, or any intermediate that is reached before that rise's top. B3LYP-D4, with estimated thermal terms, judges which minima off the path are so reached. But where such a minimum seemed deep enough to raise the barrier, and its way in lay within about 30 kJ/mol of that top, ωB97M-V at 25 °C settles it for all methods. Every method's barrier is along the path that is lowest by ωB97M-V, which needn't be its own lowest. Rates are Eyring's, with no tunnelling or recrossing. The continuum is that of pure water at 25 °C at every temperature, which is a rough stand-in for a hot or concentrated bath, and its own entropy is counted in the energy. Bringing molecules together costs a gas's entropy here, so a barrier from the separate reactants probably grows too fast with temperature, by roughly 15 kJ/mol in 100 K, and these rates give no reliable activation energy."}, "known_errors": "These calculations missed their check against measurements, in every method. On 31 measured rates of molecules in water, ωB97M-V's barriers are 13 kJ/mol (17%) off on average, which is over a hundredfold in rate. It orders 49 of 53 clearly different pairs of molecules' rates rightly, but its differences are about as far off as the measured ones are large. Against 19 etch rates of Si, Ge and their compounds, each taken as one site's barrier, it's 27 kJ/mol (30%) off, and orders only 16 of 21 clear pairs rightly, so it doesn't predict selectivities. Its 22 activation energies are 30 kJ/mol (51%) too low on average. No molecule tested an oxidation, fluoride's attack on Si, or any bond of Si or Ge but Si–O, and nothing tested HfO₂, ZrO₂, a low-k film or any III–V compound but AlN. For bonds of Ge, ωB97M-V rightly makes SiGe slower than Si in TMAH, but with a barrier 40 kJ/mol (46%) too high. That of Ge in H₂O₂ is 57 (83%) too high, which wrongly makes it slower than Si there, though it really etches far faster. In our oxidations by peroxides, ωB97M-V is on average 14 kJ/mol (about 12% of the barrier) above CCSD(T) at 100 highest saddles whose O–O is over 1.7 Å, by up to 49, but on average level with it at 292 shorter ones. So a barrier with a long O–O is probably too high, and its choice between two mechanisms with unlike O–O lengths is unreliable. The products' complex is the lowest oxidised form that was found, which may lie further steps beyond the last saddle. In our own tests, three new searches in place of the one, with an earlier and less thorough way of following them up, moved 102 barriers by 4 kJ/mol (6%) on average, 13 of them by over 10, and by at most 26. Converging and vibrating the structures again in a triple-zeta basis on every atom moved 21 smaller cases' barriers by 1.2 kJ/mol (1.4%) on average, and by at most 4. The forces leave out the grid's response. Adding it, on a finer grid, moved 34 structures' free energies by 0.3 kJ/mol on average (0.4% of a typical barrier), and by at most 3.", "separate_reactants": {"about": "The zero of every level is the cluster alone at 1 mol/L, and the etchant together with its waters at 1 mol/L, each in the continuum.", "cluster": {"centre": "Ge2", "centre's_charge": 1.45, "centre's_neighbours": [{"atoms": "Ge2–Ge5", "group": "GeH₃, which leaves", "length_ang": 2.448, "bond_order": 0.9, "charge": 0.33}, {"atoms": "Ge2–O1", "group": "OH", "length_ang": 1.783, "bond_order": 0.8, "charge": -0.87, "hydrogen_bonds_accepted": 0, "angle_from_the_leaving_atom": 124}, {"atoms": "Ge2–F3", "group": "F", "length_ang": 1.78, "bond_order": 0.62, "charge": -0.59, "hydrogen_bonds_accepted": 0, "angle_from_the_leaving_atom": 114}, {"atoms": "Ge2–F4", "group": "F", "length_ang": 1.786, "bond_order": 0.61, "charge": -0.59, "hydrogen_bonds_accepted": 0, "angle_from_the_leaving_atom": 114}], "highest_filled_eV": -10.758, "lowest_empty_eV": 0.664}, "etchant_with_its_waters": {"molecules": "H₂O₂ + 3 H₂O", "highest_filled_eV": -10.452}}, "mechanism": "oxidation in several steps", "lowest_path_found": [{"point": "the reactants' complex", "molecules": "Ge₂H₄OF₂ + H₂O₂ + 3 H₂O", "free_energy_at_25_C_kJ_per_mol": {"ωB97M-V": 28.3, "PBE0-D3(BJ)": 23.6, "r²SCAN-D4": 21.8, "LC-ωPBE-D3(BJ)": 29.2, "ωB97M-V in C-PCM": 35.2}, "energy_without_thermal_terms_by_ωB97M-V_kJ_per_mol": -34.0, "centre": "Ge2", "centre's_charge": 1.43, "centre's_neighbours": [{"atoms": "Ge2–Ge5", "group": "GeH₃, which leaves", "length_ang": 2.451, "bond_order": 0.9, "charge": 0.34}, {"atoms": "Ge2–O1", "group": "OH", "length_ang": 1.774, "bond_order": 0.81, "charge": -0.85, "hydrogen_bonds_accepted": 1, "angle_from_the_leaving_atom": 123}, {"atoms": "Ge2–F3", "group": "F", "length_ang": 1.8, "bond_order": 0.58, "charge": -0.56, "hydrogen_bonds_accepted": 1, "angle_from_the_leaving_atom": 113}, {"atoms": "Ge2–F4", "group": "F", "length_ang": 1.779, "bond_order": 0.63, "charge": -0.58, "hydrogen_bonds_accepted": 0, "angle_from_the_leaving_atom": 115}]}, {"point": "saddle 1", "what": "Between the two ends of its descents, Ge5–O7 forms, Ge2–Ge5 breaks, H16 moves from O7 to O8 and H17 moves from O8 to O10.", "unstable_mode_per_cm": "404i", "that_mode_mostly_changes": ["O7–H16", "O8–H16"], "free_energy_at_25_C_kJ_per_mol": {"ωB97M-V": 69.2, "PBE0-D3(BJ)": 68.0, "r²SCAN-D4": 62.5, "LC-ωPBE-D3(BJ)": 80.6, "ωB97M-V in C-PCM": 62.3}, "energy_without_thermal_terms_by_ωB97M-V_kJ_per_mol": 23.5, "centre": "Ge2", "centre's_charge": 1.09, "centre's_neighbours": [{"atoms": "Ge2–Ge5", "group": "GeH₃(O), which leaves", "length_ang": 2.902, "bond_order": 0.41, "charge": 0.63}, {"atoms": "Ge2–O1", "group": "OH", "length_ang": 1.859, "bond_order": 0.71, "charge": -0.86, "hydrogen_bonds_accepted": 1, "angle_from_the_leaving_atom": 108}, {"atoms": "Ge2–F3", "group": "F", "length_ang": 1.847, "bond_order": 0.57, "charge": -0.63, "hydrogen_bonds_accepted": 0, "angle_from_the_leaving_atom": 130}, {"atoms": "Ge2–F4", "group": "F", "length_ang": 1.848, "bond_order": 0.57, "charge": -0.63, "hydrogen_bonds_accepted": 0, "angle_from_the_leaving_atom": 125}], "other_changing_bonds": [{"atoms": "Ge5–O7", "length_ang": 2.019, "bond_order": 0.41}, {"atoms": "O7–H16", "length_ang": 1.246, "bond_order": 0.38}, {"atoms": "O8–H16", "length_ang": 1.171, "bond_order": 0.46}, {"atoms": "O8–H17", "length_ang": 1.029, "bond_order": 0.65}, {"atoms": "O10–H17", "length_ang": 1.537, "bond_order": 0.19}]}, {"point": "intermediate 1", "what": "an intermediate with the bond broken and nothing in its place", "molecules": "GeHOF₂⁻ + GeH₄O₂ + H₃O⁺ + 2 H₂O", "free_energy_at_25_C_kJ_per_mol": {"ωB97M-V": 35.3, "PBE0-D3(BJ)": 42.6, "r²SCAN-D4": 32.5, "LC-ωPBE-D3(BJ)": 61.3, "ωB97M-V in C-PCM": 30.8}, "energy_without_thermal_terms_by_ωB97M-V_kJ_per_mol": -29.0, "centre": "Ge2", "centre's_charge": 0.95, "centre's_neighbours": [{"atoms": "Ge2–Ge5", "group": "GeH₃(O), which leaves", "length_ang": 5.435, "bond_order": 0, "charge": 0.83}, {"atoms": "Ge2–O1", "group": "OH", "length_ang": 1.914, "bond_order": 0.66, "charge": -0.82, "hydrogen_bonds_accepted": 1, "angle_from_the_leaving_atom": 56}, {"atoms": "Ge2–F3", "group": "F", "length_ang": 1.899, "bond_order": 0.54, "charge": -0.61, "hydrogen_bonds_accepted": 1, "angle_from_the_leaving_atom": 103}, {"atoms": "Ge2–F4", "group": "F", "length_ang": 1.895, "bond_order": 0.53, "charge": -0.59, "hydrogen_bonds_accepted": 1, "angle_from_the_leaving_atom": 35}]}, {"point": "saddle 2", "what": "Between the two ends of its descents, H17 moves from O9 to O1.", "unstable_mode_per_cm": "589i", "that_mode_mostly_changes": ["O1–H17", "O9–H17"], "free_energy_at_25_C_kJ_per_mol": {"ωB97M-V": 26.9, "PBE0-D3(BJ)": 34.3, "r²SCAN-D4": 24.6, "LC-ωPBE-D3(BJ)": 52.0, "ωB97M-V in C-PCM": 22.0}, "energy_without_thermal_terms_by_ωB97M-V_kJ_per_mol": -29.9, "note": "By ωB97M-V, with the thermal terms, it lies under a neighbouring minimum, and so is no barrier from that side.", "centre": "Ge2", "centre's_charge": 0.97, "centre's_neighbours": [{"atoms": "Ge2–Ge5", "group": "GeH₃(O), which leaves", "length_ang": 4.994, "bond_order": 0, "charge": 0.82}, {"atoms": "Ge2–O1", "group": "OH", "length_ang": 1.961, "bond_order": 0.59, "charge": -0.75, "hydrogen_bonds_accepted": 1, "angle_from_the_leaving_atom": 54}, {"atoms": "Ge2–F3", "group": "F", "length_ang": 1.877, "bond_order": 0.56, "charge": -0.6, "hydrogen_bonds_accepted": 1, "angle_from_the_leaving_atom": 111}, {"atoms": "Ge2–F4", "group": "F", "length_ang": 1.889, "bond_order": 0.55, "charge": -0.6, "hydrogen_bonds_accepted": 1, "angle_from_the_leaving_atom": 46}], "other_changing_bonds": [{"atoms": "O1–H17", "length_ang": 1.216, "bond_order": 0.42}, {"atoms": "O9–H17", "length_ang": 1.201, "bond_order": 0.42}]}, {"point": "intermediate 2", "what": "an intermediate with the bond broken and nothing in its place", "molecules": "GeH₂OF₂ + GeH₄O₂ + 3 H₂O", "free_energy_at_25_C_kJ_per_mol": {"ωB97M-V": 24.7, "PBE0-D3(BJ)": 37.9, "r²SCAN-D4": 30.9, "LC-ωPBE-D3(BJ)": 52.0, "ωB97M-V in C-PCM": 17.5}, "energy_without_thermal_terms_by_ωB97M-V_kJ_per_mol": -34.4, "centre": "Ge2", "centre's_charge": 0.99, "centre's_neighbours": [{"atoms": "Ge2–Ge5", "group": "GeH₃(O), which leaves", "length_ang": 6.168, "bond_order": 0, "charge": 0.83}, {"atoms": "Ge2–O1", "group": "OH₂", "length_ang": 2.017, "bond_order": 0.52, "charge": -0.7, "hydrogen_bonds_accepted": 0, "angle_from_the_leaving_atom": 66}, {"atoms": "Ge2–F3", "group": "F", "length_ang": 1.891, "bond_order": 0.54, "charge": -0.6, "hydrogen_bonds_accepted": 1, "angle_from_the_leaving_atom": 25}, {"atoms": "Ge2–F4", "group": "F", "length_ang": 1.847, "bond_order": 0.61, "charge": -0.63, "hydrogen_bonds_accepted": 0, "angle_from_the_leaving_atom": 94}]}, {"point": "saddle 3", "what": "Between the two ends of its descents, Ge2–O6 forms, O6–O7 breaks, H16 moves from O10 to O7, H18 moves from O1 to O8 and H21 moves from O8 to O10.", "unstable_mode_per_cm": "500i", "that_mode_mostly_changes": ["O6–O7", "O10–H16", "Ge2–O6", "O7–H16"], "free_energy_at_25_C_kJ_per_mol": {"ωB97M-V": 111.1, "PBE0-D3(BJ)": 107.1, "r²SCAN-D4": 73.3, "LC-ωPBE-D3(BJ)": 144.2, "ωB97M-V in C-PCM": 106.1}, "energy_without_thermal_terms_by_ωB97M-V_kJ_per_mol": 70.2, "centre": "Ge2", "centre's_charge": 0.99, "centre's_neighbours": [{"atoms": "Ge2–Ge5", "group": "GeH₃(O), which leaves", "length_ang": 4.826, "bond_order": 0, "charge": 0.84}, {"atoms": "Ge2–O1", "group": "OH", "length_ang": 1.887, "bond_order": 0.67, "charge": -0.87, "hydrogen_bonds_accepted": 1, "angle_from_the_leaving_atom": 108}, {"atoms": "Ge2–F3", "group": "F", "length_ang": 1.852, "bond_order": 0.56, "charge": -0.64, "hydrogen_bonds_accepted": 0, "angle_from_the_leaving_atom": 69}, {"atoms": "Ge2–F4", "group": "F", "length_ang": 1.878, "bond_order": 0.53, "charge": -0.66, "hydrogen_bonds_accepted": 0, "angle_from_the_leaving_atom": 150}, {"atoms": "Ge2–O6", "group": "OH(O)", "length_ang": 2.409, "bond_order": 0.27, "charge": -0.4, "hydrogen_bonds_accepted": 0, "angle_from_the_leaving_atom": 24}], "other_changing_bonds": [{"atoms": "O6–O7", "length_ang": 1.61, "bond_order": 0.8}, {"atoms": "O7–H16", "length_ang": 1.107, "bond_order": 0.52}, {"atoms": "O10–H16", "length_ang": 1.339, "bond_order": 0.31}], "other_imaginary_modes_counted_as_real_per_cm": ["27i"]}, {"point": "the products' complex", "molecules": "Ge₂H₅O₃F₂⁻ + H₃O⁺ + 2 H₂O", "free_energy_at_25_C_kJ_per_mol": {"ωB97M-V": -343.4, "PBE0-D3(BJ)": -332.0, "r²SCAN-D4": -355.1, "LC-ωPBE-D3(BJ)": -344.7, "ωB97M-V in C-PCM": -346.6}, "energy_without_thermal_terms_by_ωB97M-V_kJ_per_mol": -417.5, "centre": "Ge2", "centre's_charge": 1.79, "centre's_neighbours": [{"atoms": "Ge2–Ge5", "group": "GeH₃(O), which leaves", "length_ang": 3.227, "bond_order": 0, "charge": 0.82}, {"atoms": "Ge2–O1", "group": "OH", "length_ang": 1.808, "bond_order": 0.7, "charge": -0.84, "hydrogen_bonds_accepted": 1}, {"atoms": "Ge2–F3", "group": "F", "length_ang": 1.867, "bond_order": 0.47, "charge": -0.64, "hydrogen_bonds_accepted": 0}, {"atoms": "Ge2–F4", "group": "F", "length_ang": 1.857, "bond_order": 0.47, "charge": -0.61, "hydrogen_bonds_accepted": 1}, {"atoms": "Ge2–O7", "group": "O(Ge)", "length_ang": 1.8, "bond_order": 0.69, "charge": -0.9, "hydrogen_bonds_accepted": 1}, {"atoms": "Ge2–O8", "group": "OH", "length_ang": 1.794, "bond_order": 0.75, "charge": -0.88, "hydrogen_bonds_accepted": 0}]}], "barrier": {"at_25_C_kJ_per_mol": {"ωB97M-V": 111.1, "PBE0-D3(BJ)": 107.1, "r²SCAN-D4": 73.3, "LC-ωPBE-D3(BJ)": 144.2, "ωB97M-V in C-PCM": 106.1}, "range_over_the_methods_kJ_per_mol": 70.9, "that_range_as_percent_of_ωB97M-V's_barrier": 64, "by_ωB97M-V_it_runs": "from the separate reactants to saddle 3", "its_parts_by_ωB97M-V_kJ_per_mol": {"energy_in_a_vacuum": 75.0, "the_continuum": -4.7, "zero_point_energy": -8.3, "thermal_enthalpy": 1.1, "minus_T_times_entropy": 48.1}, "the_same_rise_by_the_structures'_B3LYP-D4_kJ_per_mol": 73.9}, "rates": [{"celsius": 25, "barrier_by_ωB97M-V_kJ_per_mol": 111.1, "log10_of_the_rate_per_second_with_1_mol_per_L_of_etchant": {"ωB97M-V": -6.7, "PBE0-D3(BJ)": -6.0, "r²SCAN-D4": -0.1, "LC-ωPBE-D3(BJ)": -12.5, "ωB97M-V in C-PCM": -5.8}, "log10_of_the_dilute_rate_constant_from_the_separate_reactants_by_ωB97M-V_L_per_mol_s": -6.7}, {"celsius": 80, "barrier_by_ωB97M-V_kJ_per_mol": 121.0, "log10_of_the_rate_per_second_with_1_mol_per_L_of_etchant": {"ωB97M-V": -5.0, "PBE0-D3(BJ)": -4.4, "r²SCAN-D4": 0.6, "LC-ωPBE-D3(BJ)": -9.9, "ωB97M-V in C-PCM": -4.3}}], "another_path": {"mechanism": "oxidation in several steps", "points": ["the reactants' complex", {"point": "saddle 4", "what": "Between the two ends of its descents, Ge2–O6 forms and H18 moves from O6 to O8.", "unstable_mode_per_cm": "542i", "that_mode_mostly_changes": ["O6–H18", "O8–H18"], "free_energy_at_25_C_kJ_per_mol": {"ωB97M-V": 48.4, "PBE0-D3(BJ)": 44.5, "r²SCAN-D4": 29.6, "LC-ωPBE-D3(BJ)": 49.4, "ωB97M-V in C-PCM": 44.3}, "energy_without_thermal_terms_by_ωB97M-V_kJ_per_mol": -8.7, "note": "By ωB97M-V, with the thermal terms, it lies under a neighbouring minimum, and so is no barrier from that side.", "centre": "Ge2", "centre's_charge": 1.41, "centre's_neighbours": [{"atoms": "Ge2–Ge5", "group": "GeH₃, which leaves", "length_ang": 2.444, "bond_order": 0.89, "charge": 0.28}, {"atoms": "Ge2–O1", "group": "OH", "length_ang": 1.815, "bond_order": 0.72, "charge": -0.84, "hydrogen_bonds_accepted": 1, "angle_from_the_leaving_atom": 127}, {"atoms": "Ge2–F3", "group": "F", "length_ang": 1.865, "bond_order": 0.49, "charge": -0.65, "hydrogen_bonds_accepted": 0, "angle_from_the_leaving_atom": 96}, {"atoms": "Ge2–F4", "group": "F", "length_ang": 1.794, "bond_order": 0.59, "charge": -0.59, "hydrogen_bonds_accepted": 0, "angle_from_the_leaving_atom": 123}, {"atoms": "Ge2–O6", "group": "O(O)", "length_ang": 2.083, "bond_order": 0.37, "charge": -0.43, "hydrogen_bonds_accepted": 1, "angle_from_the_leaving_atom": 89}], "other_changing_bonds": [{"atoms": "O6–H18", "length_ang": 1.226, "bond_order": 0.41}, {"atoms": "O8–H18", "length_ang": 1.197, "bond_order": 0.43}]}, {"point": "intermediate 3", "what": "an adduct", "molecules": "Ge₂H₅O₃F₂⁻ + H₃O⁺ + 2 H₂O", "free_energy_at_25_C_kJ_per_mol": {"ωB97M-V": 48.9, "PBE0-D3(BJ)": 44.1, "r²SCAN-D4": 27.6, "LC-ωPBE-D3(BJ)": 50.8, "ωB97M-V in C-PCM": 45.4}, "energy_without_thermal_terms_by_ωB97M-V_kJ_per_mol": -19.9, "centre": "Ge2", "centre's_charge": 1.37, "centre's_neighbours": [{"atoms": "Ge2–Ge5", "group": "GeH₃, which leaves", "length_ang": 2.436, "bond_order": 0.91, "charge": 0.29}, {"atoms": "Ge2–O1", "group": "OH", "length_ang": 1.835, "bond_order": 0.68, "charge": -0.82, "hydrogen_bonds_accepted": 1, "angle_from_the_leaving_atom": 124}, {"atoms": "Ge2–F3", "group": "F", "length_ang": 1.925, "bond_order": 0.42, "charge": -0.63, "hydrogen_bonds_accepted": 1, "angle_from_the_leaving_atom": 93}, {"atoms": "Ge2–F4", "group": "F", "length_ang": 1.91, "bond_order": 0.44, "charge": -0.63, "hydrogen_bonds_accepted": 1, "angle_from_the_leaving_atom": 97}, {"atoms": "Ge2–O7", "group": "O(O)", "length_ang": 1.868, "bond_order": 0.66, "charge": -0.52, "hydrogen_bonds_accepted": 0, "angle_from_the_leaving_atom": 125}]}, {"point": "saddle 5", "what": "Between the two ends of its descents, Ge5–O7 forms, Ge2–Ge5 breaks, O6–O7 breaks and H15 moves from O8 to O6.", "unstable_mode_per_cm": "490i", "that_mode_mostly_changes": ["O6–O7", "Ge5–O7"], "free_energy_at_25_C_kJ_per_mol": {"ωB97M-V": 114.9, "PBE0-D3(BJ)": 97.5, "r²SCAN-D4": 59.1, "LC-ωPBE-D3(BJ)": 138.9, "ωB97M-V in C-PCM": 103.6}, "energy_without_thermal_terms_by_ωB97M-V_kJ_per_mol": 51.2, "centre": "Ge2", "centre's_charge": 1.5, "centre's_neighbours": [{"atoms": "Ge2–Ge5", "group": "GeH₃(O), which leaves", "length_ang": 2.568, "bond_order": 0.65, "charge": 0.36}, {"atoms": "Ge2–O1", "group": "OH", "length_ang": 1.802, "bond_order": 0.73, "charge": -0.83, "hydrogen_bonds_accepted": 1, "angle_from_the_leaving_atom": 128}, {"atoms": "Ge2–F3", "group": "F", "length_ang": 1.833, "bond_order": 0.52, "charge": -0.62, "hydrogen_bonds_accepted": 0, "angle_from_the_leaving_atom": 97}, {"atoms": "Ge2–F4", "group": "F", "length_ang": 1.807, "bond_order": 0.56, "charge": -0.58, "hydrogen_bonds_accepted": 1, "angle_from_the_leaving_atom": 124}, {"atoms": "Ge2–O7", "group": "O(Ge)(O)", "length_ang": 1.893, "bond_order": 0.61, "charge": -0.52, "hydrogen_bonds_accepted": 0, "angle_from_the_leaving_atom": 66}], "other_changing_bonds": [{"atoms": "Ge5–O7", "length_ang": 2.488, "bond_order": 0.23}, {"atoms": "O6–O7", "length_ang": 1.688, "bond_order": 0.67}, {"atoms": "O6–H15", "length_ang": 1.036, "bond_order": 0.64}, {"atoms": "O8–H15", "length_ang": 1.524, "bond_order": 0.2}]}, "the products' complex"], "barrier_at_25_C_kJ_per_mol": {"ωB97M-V": 114.9, "PBE0-D3(BJ)": 97.5, "r²SCAN-D4": 59.1, "LC-ωPBE-D3(BJ)": 138.9, "ωB97M-V in C-PCM": 103.6}}, "a_third_path": {"mechanism": "oxidation in several steps", "points": ["the reactants' complex", "saddle 1", "intermediate 1", {"point": "saddle 6", "what": "Between the two ends of its descents, Ge2–O6 forms, O6–O7 breaks, H18 moves from O8 to O7 and H19 moves from O9 to O8.", "unstable_mode_per_cm": "473i", "that_mode_mostly_changes": ["O6–O7", "Ge2–O6"], "free_energy_at_25_C_kJ_per_mol": {"ωB97M-V": 122.1, "PBE0-D3(BJ)": 106.8, "r²SCAN-D4": 62.9, "LC-ωPBE-D3(BJ)": 158.9, "ωB97M-V in C-PCM": 113.1}, "energy_without_thermal_terms_by_ωB97M-V_kJ_per_mol": 65.0, "centre": "Ge2", "centre's_charge": 1.06, "centre's_neighbours": [{"atoms": "Ge2–Ge5", "group": "GeH₃(O), which leaves", "length_ang": 4.922, "bond_order": 0, "charge": 0.82}, {"atoms": "Ge2–O1", "group": "OH", "length_ang": 1.89, "bond_order": 0.64, "charge": -0.82, "hydrogen_bonds_accepted": 1, "angle_from_the_leaving_atom": 110}, {"atoms": "Ge2–F3", "group": "F", "length_ang": 1.865, "bond_order": 0.53, "charge": -0.64, "hydrogen_bonds_accepted": 0, "angle_from_the_leaving_atom": 156}, {"atoms": "Ge2–F4", "group": "F", "length_ang": 1.847, "bond_order": 0.56, "charge": -0.64, "hydrogen_bonds_accepted": 0, "angle_from_the_leaving_atom": 83}, {"atoms": "Ge2–O6", "group": "OH(O)", "length_ang": 2.258, "bond_order": 0.37, "charge": -0.43, "hydrogen_bonds_accepted": 0, "angle_from_the_leaving_atom": 16}], "other_changing_bonds": [{"atoms": "O6–O7", "length_ang": 1.688, "bond_order": 0.73}, {"atoms": "O8–H19", "length_ang": 1.564, "bond_order": 0.17}, {"atoms": "O9–H19", "length_ang": 1.024, "bond_order": 0.66}]}, "the products' complex"], "barrier_at_25_C_kJ_per_mol": {"ωB97M-V": 122.1, "PBE0-D3(BJ)": 106.8, "r²SCAN-D4": 62.9, "LC-ωPBE-D3(BJ)": 158.9, "ωB97M-V in C-PCM": 113.1}}, "other_minima": [{"point": "intermediate 4", "what": "an intermediate with the bond broken and nothing in its place", "molecules": "GeHOF₂⁻ + GeH₅O₂⁺ + 3 H₂O", "free_energy_at_25_C_kJ_per_mol": {"ωB97M-V": 78.4, "PBE0-D3(BJ)": 93.0, "r²SCAN-D4": 83.5, "LC-ωPBE-D3(BJ)": 106.9, "ωB97M-V in C-PCM": 90.5}, "energy_without_thermal_terms_by_ωB97M-V_kJ_per_mol": 23.2, "centre": "Ge2", "centre's_charge": 0.95, "centre's_neighbours": [{"atoms": "Ge2–Ge5", "group": "GeH₃(O), which leaves", "length_ang": 4.88, "bond_order": 0, "charge": 0.84}, {"atoms": "Ge2–O1", "group": "OH", "length_ang": 1.887, "bond_order": 0.7, "charge": -0.83, "hydrogen_bonds_accepted": 1, "angle_from_the_leaving_atom": 56}, {"atoms": "Ge2–F3", "group": "F", "length_ang": 1.982, "bond_order": 0.45, "charge": -0.56, "hydrogen_bonds_accepted": 1, "angle_from_the_leaving_atom": 43}, {"atoms": "Ge2–F4", "group": "F", "length_ang": 1.876, "bond_order": 0.56, "charge": -0.61, "hydrogen_bonds_accepted": 1, "angle_from_the_leaving_atom": 111}]}], "ways_into_side_wells": [{"from": "intermediate 1", "to": "an intermediate with the bond broken and nothing in its place", "point": "saddle 7", "what": "Between the two ends of its descents, H11 moves from O6 to O1 and H16 moves from O9 to O7.", "unstable_mode_per_cm": "125i", "that_mode_mostly_changes": ["O6–H11", "O1–H11"], "free_energy_at_25_C_kJ_per_mol": {"ωB97M-V": 75.5, "PBE0-D3(BJ)": 84.2, "r²SCAN-D4": 71.9, "LC-ωPBE-D3(BJ)": 100.7, "ωB97M-V in C-PCM": 75.3}, "energy_without_thermal_terms_by_ωB97M-V_kJ_per_mol": 27.0, "centre": "Ge2", "centre's_charge": 0.96, "centre's_neighbours": [{"atoms": "Ge2–Ge5", "group": "GeH₃(O), which leaves", "length_ang": 6.063, "bond_order": 0, "charge": 0.84}, {"atoms": "Ge2–O1", "group": "OH₂", "length_ang": 1.962, "bond_order": 0.58, "charge": -0.74, "hydrogen_bonds_accepted": 0, "angle_from_the_leaving_atom": 48}, {"atoms": "Ge2–F3", "group": "F", "length_ang": 1.86, "bond_order": 0.59, "charge": -0.64, "hydrogen_bonds_accepted": 0, "angle_from_the_leaving_atom": 52}, {"atoms": "Ge2–F4", "group": "F", "length_ang": 1.895, "bond_order": 0.54, "charge": -0.6, "hydrogen_bonds_accepted": 1, "angle_from_the_leaving_atom": 71}], "other_changing_bonds": [{"atoms": "O1–H11", "length_ang": 1.118, "bond_order": 0.53}, {"atoms": "O6–H11", "length_ang": 1.329, "bond_order": 0.32}, {"atoms": "O7–H16", "length_ang": 1.087, "bond_order": 0.55}, {"atoms": "O9–H16", "length_ang": 1.375, "bond_order": 0.28}], "other_imaginary_modes_counted_as_real_per_cm": ["5i"]}, {"from": "an intermediate with the bond broken and nothing in its place", "to": "intermediate 4", "point": "saddle 8", "what": "Between the two ends of its descents, H17 moves from O1 to O6.", "unstable_mode_per_cm": "666i", "that_mode_mostly_changes": ["O6–H17", "O1–H17"], "free_energy_at_25_C_kJ_per_mol": {"ωB97M-V": 79.2, "PBE0-D3(BJ)": 92.0, "r²SCAN-D4": 80.8, "LC-ωPBE-D3(BJ)": 107.4, "ωB97M-V in C-PCM": 89.6}, "energy_without_thermal_terms_by_ωB97M-V_kJ_per_mol": 29.1, "centre": "Ge2", "centre's_charge": 0.97, "centre's_neighbours": [{"atoms": "Ge2–Ge5", "group": "GeH₃(O), which leaves", "length_ang": 4.906, "bond_order": 0, "charge": 0.84}, {"atoms": "Ge2–O1", "group": "OH₂", "length_ang": 1.933, "bond_order": 0.63, "charge": -0.76, "hydrogen_bonds_accepted": 0, "angle_from_the_leaving_atom": 55}, {"atoms": "Ge2–F3", "group": "F", "length_ang": 1.945, "bond_order": 0.48, "charge": -0.57, "hydrogen_bonds_accepted": 1, "angle_from_the_leaving_atom": 42}, {"atoms": "Ge2–F4", "group": "F", "length_ang": 1.87, "bond_order": 0.57, "charge": -0.6, "hydrogen_bonds_accepted": 1, "angle_from_the_leaving_atom": 110}], "other_changing_bonds": [{"atoms": "O1–H17", "length_ang": 1.201, "bond_order": 0.43}, {"atoms": "O6–H17", "length_ang": 1.218, "bond_order": 0.41}]}], "net_reaction": {"about": "That bond's reaction with the neutral reagent, between separate molecules in the continuum with no explicit water, each at 1 mol/L but for water, which is pure. The path's own products may differ from these, as by taking up water. Against eight measured equilibria, ωB97M-V's net reactions are 28 kJ/mol (109%) too favourable for the four in which HF replaces a borate's OH, and 6 (47%) off on average for the rest.", "smiles": "OO + [OH][Ge]([F])([F])[GeH3] >> O + [OH][Ge]([F])([F])[O][GeH3]", "free_energy_at_25_C_kJ_per_mol": {"ωB97M-V": -338.8, "PBE0-D3(BJ)": -325.3, "r²SCAN-D4": -335.6, "LC-ωPBE-D3(BJ)": -341.2, "CCSD(T)": -349.4, "ωB97M-V in C-PCM": -344.1}, "energy_without_thermal_terms_by_ωB97M-V_kJ_per_mol": -356.8}, "other_saddles_or_held_points": {"about": "These are the structures' own B3LYP-D4 energies, with no thermal terms, above the reactants' complex. None is on the paths above.", "list": [{"between": ["an intermediate with the bond broken and nothing in its place", "an intermediate with the bond broken and nothing in its place"], "is_a_saddle": true, "energy_kJ_per_mol": -2.8, "changing_bonds_ang": ["O–H 1.22", "O–H 1.20"]}, {"between": ["an intermediate with the bond broken and nothing in its place", "an intermediate with the bond broken and nothing in its place"], "is_a_saddle": true, "energy_kJ_per_mol": 7.2, "changing_bonds_ang": ["O–H 1.20", "Ge–O 2.07", "O–H 1.22"]}, {"between": ["an intermediate with the bond broken and nothing in its place", "an intermediate with the bond broken and nothing in its place"], "is_a_saddle": true, "energy_kJ_per_mol": 18.4, "changing_bonds_ang": ["Ge–O 2.49", "O–H 1.25", "O–H 1.18"]}]}, "starts_in_the_search": 13430, "doubts": ["Some of these results are doubtful; see the notes after them."], "series": ["Ge–GeH₃, with OH or F on the centre, in which what changes is the number of F groups on the centre", "Ge(OH)F₂–GeH₃ with each etchant"], "structures_ang": {"the separate cluster": ["O 1.326 1.806 -0.366", "Ge -0.164 0.902 0.010", "F -1.287 1.692 -1.122", "F -0.738 1.671 1.516", "Ge -0.301 -1.542 0.032", "H 2.131 1.296 -0.172", "H 0.726 -1.995 1.072", "H -1.746 -1.860 0.423", "H 0.052 -1.972 -1.394"], "the reactants' complex": ["O 1.119 -1.301 -0.144", "Ge -0.608 -1.637 -0.374", "F -1.087 -0.547 -1.725", "F -0.540 -3.141 -1.323", "Ge -2.225 -1.636 1.467", "O 0.591 2.328 -1.485", "O -0.354 1.992 -2.518", "O 1.362 0.186 2.046", "O -0.495 1.892 1.021", "O 2.375 0.413 -1.895", "H 1.270 -0.799 0.713", "H -1.394 -1.901 2.725", "H -2.858 -0.243 1.443", "H -3.216 -2.756 1.143", "H 1.341 1.677 -1.643", "H -0.711 1.127 -2.218", "H 1.008 -0.257 2.831", "H 0.659 0.831 1.769", "H -1.335 1.423 0.900", "H -0.149 2.039 0.109", "H 1.980 -0.266 -1.295", "H 3.265 0.575 -1.547"], "saddle 1": ["O -2.778 -1.480 -0.056", "Ge -2.280 -0.950 1.655", "F -3.938 -0.345 2.202", "F -2.500 -2.591 2.475", "Ge 0.236 0.483 1.452", "O 3.039 0.876 1.776", "O 1.944 1.485 1.061", "O 2.520 1.265 -1.275", "O -0.679 -1.749 -1.752", "O 0.354 0.626 -2.492", "H -3.514 -2.113 -0.085", "H 0.738 -0.884 0.998", "H 0.192 0.786 2.945", "H -0.548 1.357 0.478", "H 3.299 1.590 2.387", "H 2.263 1.400 -0.141", "H 1.653 1.014 -1.768", "H 2.826 2.112 -1.642", "H -0.976 -2.244 -2.531", "H -1.476 -1.688 -1.162", "H -0.045 -0.241 -2.200", "H -0.331 1.292 -2.325"], "intermediate 1": ["O -1.577 -0.080 2.137", "Ge 0.019 -0.446 3.129", "F 0.359 -2.093 2.246", "F 1.006 0.491 1.811", "Ge -0.248 3.098 -0.983", "O 0.035 1.265 -1.240", "O 1.346 0.908 -0.748", "O 1.775 -1.605 -1.878", "O -1.623 -0.536 -0.315", "O -0.214 -2.652 -0.330", "H 2.684 -1.891 -1.697", "H 0.853 3.792 -1.790", "H -0.142 3.327 0.528", "H -1.659 3.243 -1.558", "H -1.024 0.175 -0.707", "H 1.187 0.713 0.217", "H -1.658 -0.337 0.723", "H -2.384 -0.311 2.626", "H 0.080 -2.561 0.605", "H -1.093 -1.426 -0.390", "H 0.565 -2.380 -0.877", "H 1.714 -0.693 -1.511"], "saddle 2": ["O -1.116 0.043 2.201", "Ge 0.634 -0.373 2.982", "F 0.406 -2.158 2.447", "F 1.555 0.037 1.385", "Ge -0.198 2.786 -0.795", "O -0.830 1.216 -1.578", "O 0.099 0.778 -2.599", "O 1.616 -0.881 -1.119", "O -1.778 -0.700 -0.001", "O -0.160 -2.788 -0.155", "H 2.532 -1.005 -1.411", "H 1.229 2.491 -0.325", "H -1.217 2.976 0.332", "H -0.262 3.852 -1.896", "H -1.420 -0.024 -0.645", "H 0.692 0.156 -2.089", "H -1.456 -0.312 1.089", "H -1.399 0.961 2.352", "H 0.086 -2.714 0.792", "H -1.236 -1.536 -0.141", "H 0.556 -2.297 -0.617", "H 1.669 -0.507 -0.207"], "intermediate 2": ["O 0.756 -2.304 0.695", "Ge 2.610 -1.838 1.340", "F 2.181 0.004 1.369", "F 2.013 -2.048 3.075", "Ge -0.927 3.091 0.226", "O -0.472 1.329 -0.199", "O 0.927 1.298 -0.574", "O 0.409 -2.243 -1.896", "O -1.131 -0.701 1.540", "O -1.528 -0.347 -2.098", "H 1.205 -1.910 -2.339", "H -0.611 3.910 -1.029", "H -0.062 3.460 1.435", "H -2.419 2.933 0.528", "H -0.911 0.088 0.990", "H 1.346 0.818 0.186", "H 0.017 -1.719 1.068", "H 0.650 -2.294 -0.315", "H -1.218 0.337 -1.460", "H -0.982 -0.422 2.457", "H -1.571 0.105 -2.954", "H -0.282 -1.544 -2.042"], "saddle 3": ["O -1.789 -0.384 -2.304", "Ge -1.053 1.291 -1.845", "F 0.527 0.882 -2.720", "F -1.744 2.200 -3.335", "Ge 2.520 0.520 1.307", "O -0.070 0.741 0.285", "O 0.702 0.026 1.504", "O -0.200 -2.440 -1.597", "O -1.481 2.334 1.871", "O 0.100 -2.294 1.014", "H -2.640 -0.513 -1.855", "H 2.892 0.099 -0.115", "H 3.177 -0.301 2.418", "H 2.474 2.026 1.548", "H -1.618 3.208 1.471", "H 0.459 -1.034 1.294", "H -0.620 1.369 0.854", "H -0.808 -1.701 -1.881", "H -1.003 2.513 2.697", "H 0.815 -2.901 1.266", "H -0.011 -2.387 0.015", "H -0.630 -3.256 -1.894"], "the products' complex": ["O -1.374 -1.689 -0.561", "Ge 0.050 -0.835 -1.276", "F 1.091 -2.375 -1.096", "F -1.035 0.655 -1.500", "Ge 2.816 -0.400 0.329", "O -1.504 2.801 0.046", "O 1.097 0.073 -0.127", "O 0.381 -0.783 -3.037", "O -0.299 1.222 1.682", "O -2.022 -0.655 1.891", "H -1.142 -2.618 -0.398", "H 3.315 0.862 1.048", "H 2.748 -1.613 1.264", "H 3.575 -0.678 -0.973", "H -1.004 3.584 -0.234", "H -0.766 1.956 1.146", "H -1.372 2.133 -0.665", "H 0.967 -1.519 -3.278", "H 0.328 0.781 0.992", "H -1.022 0.504 1.850", "H -1.888 -1.063 0.997", "H -2.940 -0.341 1.900"], "saddle 4": ["O 0.277 -0.227 1.900", "Ge -0.868 1.067 1.346", "F -1.731 1.101 2.999", "F -0.156 2.676 1.692", "Ge -2.901 0.759 0.023", "O 0.241 1.149 -0.415", "O 1.653 1.402 -0.245", "O 0.266 -0.899 -1.706", "O 2.882 -0.443 -2.067", "O -0.087 -2.482 0.370", "H 0.108 -0.425 2.836", "H -2.549 0.638 -1.463", "H -3.561 -0.523 0.551", "H -3.787 1.983 0.293", "H 2.699 0.252 -1.401", "H 1.730 2.322 -0.555", "H 0.138 -1.608 -1.002", "H 0.215 0.122 -1.084", "H 0.621 -3.125 0.525", "H 3.504 -1.050 -1.636", "H 1.226 -0.942 -1.967", "H 0.078 -1.746 1.010"], "intermediate 3": ["O -0.974 -0.323 -1.351", "Ge -0.441 -1.191 0.176", "F 1.361 -1.299 -0.493", "F -2.126 -0.729 0.948", "Ge -0.620 -3.599 0.502", "O -0.535 0.736 2.247", "O 0.358 0.002 1.371", "O 2.394 1.086 -1.155", "O 0.039 2.073 -1.365", "O -0.561 3.103 0.888", "H -0.507 -0.686 -2.123", "H -0.242 -4.274 -0.825", "H -2.057 -3.947 0.914", "H 0.379 -3.979 1.605", "H -1.416 0.340 2.036", "H 2.118 0.164 -0.933", "H 1.024 1.778 -1.316", "H 2.881 1.021 -1.991", "H 0.130 3.695 1.226", "H -0.464 1.186 -1.379", "H -0.551 2.312 1.483", "H -0.189 2.530 -0.465"], "saddle 5": ["O -1.445 -0.582 1.117", "Ge -0.224 0.657 1.587", "F -0.458 0.471 3.396", "F 1.357 -0.212 1.666", "Ge -0.439 3.215 1.522", "O 0.395 0.691 -1.611", "O 0.041 1.415 -0.127", "O 2.329 -0.808 -0.875", "O 0.813 -3.005 -1.474", "O -1.355 -1.236 -1.479", "H -1.715 -1.146 1.860", "H 0.903 3.878 1.195", "H -0.801 3.444 3.005", "H -1.582 3.688 0.620", "H 1.233 0.136 -1.355", "H -1.553 -1.097 -0.517", "H 2.208 -0.703 0.089", "H 1.896 -1.674 -1.089", "H -0.024 -2.500 -1.578", "H 0.976 -3.408 -2.341", "H -0.349 0.002 -1.665", "H -2.204 -1.226 -1.947"], "saddle 6": ["O -2.014 -0.481 -1.918", "Ge -1.111 1.156 -2.194", "F -2.198 1.675 -3.618", "F -2.090 2.137 -0.974", "Ge 2.482 1.663 1.132", "O 0.546 0.779 -0.707", "O 1.353 0.280 0.689", "O -1.049 0.020 1.902", "O -1.471 -1.809 0.140", "O 1.061 -2.305 -0.090", "H -2.961 -0.443 -2.131", "H 1.605 2.899 1.378", "H 3.451 1.849 -0.044", "H 3.167 1.146 2.406", "H -1.729 -1.269 -0.724", "H 1.410 -2.958 0.537", "H 1.196 0.428 -1.348", "H -0.121 0.184 1.586", "H -1.411 -1.118 0.894", "H 1.351 -1.423 0.251", "H -0.504 -2.113 0.017", "H -0.963 -0.296 2.815"], "intermediate 4": ["O 0.909 -1.365 -0.243", "Ge 2.694 -1.178 0.339", "F 2.256 0.517 1.269", "F 2.293 -2.097 1.926", "Ge -0.373 2.559 -0.322", "O -0.822 0.032 0.895", "O -0.059 1.241 1.080", "O 0.107 -0.889 -2.829", "O -2.348 -0.289 -1.673", "O -0.018 -1.426 3.302", "H 0.778 -1.216 -1.213", "H -1.871 2.781 -0.153", "H 0.069 1.836 -1.589", "H 0.552 3.654 0.202", "H -2.943 -1.053 -1.639", "H 0.952 0.951 1.206", "H -0.132 -0.597 0.391", "H -0.797 -0.658 -2.503", "H -2.062 -0.153 -0.751", "H 0.816 -1.695 2.867", "H -0.465 -0.899 2.615", "H 0.464 -0.058 -3.177"], "saddle 7": ["O 0.687 1.815 0.069", "Ge 0.478 2.809 -1.610", "F 0.363 1.265 -2.640", "F -1.396 2.819 -1.331", "Ge -1.344 -2.721 0.083", "O -0.444 -0.218 0.817", "O -0.859 -0.932 -0.383", "O 3.151 1.238 0.967", "O -2.647 0.511 -1.262", "O 2.011 -1.168 1.557", "H 0.141 0.883 0.356", "H -1.870 -3.219 -1.262", "H -0.010 -3.303 0.535", "H -2.391 -2.544 1.182", "H -2.230 1.409 -1.330", "H -1.661 -0.328 -0.800", "H 1.632 1.702 0.375", "H 3.389 1.727 1.769", "H -2.890 0.262 -2.169", "H 1.957 -1.450 2.482", "H 1.086 -0.901 1.312", "H 2.851 0.346 1.282"], "saddle 8": ["O 0.890 -1.327 -0.249", "Ge 2.716 -1.167 0.362", "F 2.287 0.512 1.244", "F 2.275 -2.082 1.931", "Ge -0.381 2.578 -0.300", "O -0.802 0.013 0.843", "O -0.078 1.247 1.083", "O 0.090 -0.932 -2.794", "O -2.313 -0.287 -1.584", "O -0.122 -1.414 3.202", "H 0.748 -1.204 -1.228", "H -1.883 2.787 -0.150", "H 0.082 1.876 -1.572", "H 0.525 3.682 0.239", "H -2.910 -1.044 -1.487", "H 0.915 0.980 1.204", "H 0.027 -0.685 0.287", "H -0.811 -0.686 -2.471", "H -1.939 -0.143 -0.689", "H 0.740 -1.699 2.839", "H -0.503 -0.888 2.469", "H 0.449 -0.118 -3.180"]}, "notes_on_the_results": {"doubts": ["The structures' own method gives a barrier 37 kJ/mol lower, so ωB97M-V's own saddle may lie elsewhere."]}, "run_times": ["search by a learned potential (OrbMol-v2) plus a model of solvation, 4 runs (13 to 22 atoms): 121 to 925 s each on 16 vCPUs (AMD EPYC).", "convergence of saddles, with the descents to their ends, by B3LYP-D4 in C-PCM water, in PySCF, 14 runs (22 atoms): 235 to 2,798 s each on 8 vCPUs (AMD EPYC, Intel Xeon).", "relaxation of the lowest candidates by B3LYP-D4 in C-PCM water, in PySCF, 10 runs (22 atoms): 40 to 1,777 s each on 8 vCPUs (AMD EPYC, Intel Xeon).", "search by a learned potential (OrbMol-v2) plus a model of solvation, 2 runs (22 atoms): 278 to 343 s each on 32 vCPUs (AMD EPYC, Intel Xeon).", "vibrations by B3LYP-D4 in C-PCM water, in PySCF, 14 runs (22 atoms): 531 to 967 s each on 16 vCPUs (AMD EPYC, Intel Xeon).", "def2-TZVPD single points in PySCF, in four functionals in SMD water, and in ωB97M-V also in C-PCM and a vacuum, 23 runs (3 to 22 atoms): 18 to 1,256 s each on 4 vCPUs (AMD EPYC, Intel Xeon).", "search by a learned potential (OrbMol-v2) plus a model of solvation, 4 runs (3 to 10 atoms): 10 to 200 s each on 4 vCPUs (AMD EPYC, Intel Xeon).", "relaxation of the lowest candidates by B3LYP-D4 in C-PCM water, in PySCF, 5 runs (3 to 13 atoms): 17 to 324 s each on 4 vCPUs (AMD EPYC).", "vibrations by B3LYP-D4 in C-PCM water, in PySCF, 5 runs (3 to 13 atoms): 7 to 239 s each on 4 vCPUs (AMD EPYC, Intel Xeon)."]}